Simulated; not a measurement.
{"formula": "Ni4Au2Ge7", "space_group": "C2/m", "property": "Mössbauer parameters", "of": {"nucleus": "197Au"}, "method": {"name": "r²SCAN", "program": "dft", "known_error": "Those of linear gold(I) were 11 to 38% too small, and those of square-planar gold(III) up to 1.9 mm/s off, most of all where the measured one is near zero."}, "notes": ["Spin–orbit coupling is left out, which can move the gradients at and beside Au. In our tests it moved some heavy elements' by next to nothing, and Bi's in Bi₂Se₃ by over half.", "Where the asymmetry is near 1, the signs and Vzz's axis say little."], "values": {"sites": {"Au": {"isomer_shift_mm_per_s": null, "quadrupole_splitting_mm_per_s": -2.73, "Vzz_1e21_V_per_m2": -22.9, "asymmetry": 0.9, "Vzz_axis": "towards a neighbouring Ni"}}}, "structure": {"cell": {"a": 13.455, "b": 3.88, "c": 8.333, "beta": 111.16}, "sites": [["Ni", "4i", 0.1582, 0, 0.5934], ["Ni", "4i", 0.4995, 0, 0.1635], ["Au", "4i", 0.3149, 0, 0.8962], ["Ge", "2a", 0, 0, 0], ["Ge", "4i", 0.0025, 0, 0.3379], ["Ge", "4i", 0.335, 0, 0.2226], ["Ge", "4i", 0.3359, 0, 0.5793]], "relaxed_in": "r²SCAN", "starting_structure": "a guess, made by putting other elements into another crystal's structure, and relaxing or resizing it with learned potentials"}, "ground_state": {"method": "r²SCAN", "program": "dft", "energy_above_hull_meV_per_atom": 32, "magnetic_order": "none"}, "notes_on_the_results": {"notes": ["The parameters are for atoms at rest. Velocities are for the γ ray of 77.3 keV. The splitting has the sign of eQVzz, for the ground level's tabulated quadrupole moment Q of +547 mb (Stone, IAEA, INDC(NDS)-0833, 2021).", "At Au the isomer shift comes out as +1.79 mm/s.", "By Löwdin's projections in the DFT code, Au's d orbitals hold 9.61 electrons, and dxy + dx²−y² − (dxz + dyz)/2 − dz² is +0.04, with z along the axis of Vzz. These counts move charge from anions to cations, so they compare only between sites with like neighbours, and to about 0.03 electron. A positive imbalance makes Vzz more positive, but uneven p orbitals, which aren't counted, often outweigh it.", "The isomer shift is against a source in Pt, from the density at the nucleus by a straight line that is fitted to the measured shifts of 12 sites. It misses those by nearly a fifth of their range, so the shift isn't given as a value."]}, "run_times": {"this_property": ["r²SCAN single point with electric field gradients (13 atoms, 972 k-points): 36 s on 16 vCPUs (Intel Xeon).", "r²SCAN single point with electric field gradients on a coarser k-mesh as a check (13 atoms, 441 k-points): 2.0 min on 4 vCPUs (Intel Xeon).", "r²SCAN single point (13 atoms, 441 k-points): 21 s on 16 vCPUs (AMD EPYC).", "Together these used 23 vCPU-minutes."]}}